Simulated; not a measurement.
{"series": "Core levels after a step on bare W(110): first MCl₅ dissociates at its bond to Cl; and in this step the fragment gives Cl to the face", "what_changes": "the central atom M", "about": "These values are gathered from the members' own records, and the series may have further members that aren't given here. A pair of members is compared in the methods that have both. The methods disagree on it if two put it in opposite orders, each by more than any stated margin, and it's otherwise too close to tell if one is within that margin. Signs are counted likewise. A percentage is null where the mean size is within the margin. Agreement between methods doesn't show that they're right.", "quantities": [{"quantity": "Cl 2p3/2 binding energy from the Fermi level, in eV", "methods_and_checks": ["Plane-wave PAW DFT in VASP 6.6.1, as the difference of total energies with and without a core hole, corrected on a surface for the hole's periodic images. Each functional takes the same structure, which r²SCAN+rVV10 in our DFT code relaxed, mostly from a learned potential's proposal. Each element's binding energies are tied to one measured line, so the functionals' agreement on their size shows little, and it's their changes between members that test them. The runs have a frozen core, and on our test molecules r²SCAN's 2p shifts of Al, Si, P and S were on average 6 to 7% larger than all-electron PySCF's, by up to 0.6 eV, and some metals' were off by as large a share or more. A small shift whose initial- and final-state parts nearly cancel can be off by a larger one. A member with unlike atoms of an element gives the sort that its note names. Unless the quantity names an element, that atom can be of another element from one member to the next, as the one that binds comes first. Outside metals each face has its own zero, its vacuum level, so a change of binding energy between faces includes that of their potentials, and spectra wouldn't show it as it stands. Members can differ in their site and coverage, and their own records have the known errors."], "members": [{"member": "Mo", "note": "2p3/2 of Cl, bonded to 3 W of the surface; its sort is unchecked against measurements", "r²SCAN": 199.47, "RPBE": 199.52, "PBEsol": 199.55}, {"member": "W", "note": "2p3/2 of Cl, bonded to 3 W of the surface; its own record has a doubt; its sort is unchecked against measurements", "r²SCAN": 199.59, "RPBE": 199.62, "PBEsol": 199.66}], "agreement": {"margin": 0.1, "all methods": {"on_each_member's_sign": {"agree": 2, "disagree": 0}, "on_each_pair's_order": {"agree": 0, "disagree": 0, "too_close_to_tell": 1}}, "RPBE against r²SCAN": {"on_each_member's_sign": {"agree": 2, "disagree": 0}, "on_each_pair's_order": {"agree": 0, "disagree": 0, "too_close_to_tell": 1}, "mean_difference": 0.04, "mean_absolute_difference_as_percent_of_the_mean_size": 0.0, "mean_absolute_difference_in_changes_between_members_as_percent_of_their_mean_size": 16.7}, "PBEsol against r²SCAN": {"on_each_member's_sign": {"agree": 2, "disagree": 0}, "on_each_pair's_order": {"agree": 1, "disagree": 0}, "mean_difference": 0.075, "mean_absolute_difference_as_percent_of_the_mean_size": 0.0, "mean_absolute_difference_in_changes_between_members_as_percent_of_their_mean_size": 8.3}}}, {"quantity": "shift from the substrate's own line, of a surface atom that the species has changed, in eV", "methods_and_checks": ["Plane-wave PAW DFT in VASP 6.6.1, as the difference of total energies with and without a core hole, corrected on a surface for the hole's periodic images. Each functional takes the same structure, which r²SCAN+rVV10 in our DFT code relaxed, mostly from a learned potential's proposal. Each element's binding energies are tied to one measured line, so the functionals' agreement on their size shows little, and it's their changes between members that test them. The runs have a frozen core, and on our test molecules r²SCAN's 2p shifts of Al, Si, P and S were on average 6 to 7% larger than all-electron PySCF's, by up to 0.6 eV, and some metals' were off by as large a share or more. A small shift whose initial- and final-state parts nearly cancel can be off by a larger one. A member with unlike atoms of an element gives the sort that its note names. Unless the quantity names an element, that atom can be of another element from one member to the next, as the one that binds comes first. Outside metals each face has its own zero, its vacuum level, so a change of binding energy between faces includes that of their potentials, and spectra wouldn't show it as it stands. Members can differ in their site and coverage, and their own records have the known errors."], "members": [{"member": "Mo", "note": "4f7/2 of surface W bonded to 10 W, and to Cl of the species; its sort is unchecked against measurements", "r²SCAN": -0.21, "RPBE": -0.2, "PBEsol": -0.18}, {"member": "W", "note": "4f7/2 of surface W bonded to 10 W, and to Cl of the species; its own record has a doubt; its sort is unchecked against measurements", "r²SCAN": -0.18, "RPBE": -0.17, "PBEsol": -0.16}], "agreement": {"margin": 0.1, "all methods": {"on_each_member's_sign": {"agree": 2, "disagree": 0}, "on_each_pair's_order": {"agree": 0, "disagree": 0, "too_close_to_tell": 1}}, "RPBE against r²SCAN": {"on_each_member's_sign": {"agree": 2, "disagree": 0}, "on_each_pair's_order": {"agree": 0, "disagree": 0, "too_close_to_tell": 1}, "mean_difference": 0.01, "mean_absolute_difference_as_percent_of_the_mean_size": 5.1, "mean_absolute_difference_in_changes_between_members_as_percent_of_their_mean_size": null}, "PBEsol against r²SCAN": {"on_each_member's_sign": {"agree": 2, "disagree": 0}, "on_each_pair's_order": {"agree": 0, "disagree": 0, "too_close_to_tell": 1}, "mean_difference": 0.025, "mean_absolute_difference_as_percent_of_the_mean_size": 12.8, "mean_absolute_difference_in_changes_between_members_as_percent_of_their_mean_size": null}}}]}